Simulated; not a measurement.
{"what": "One Xe atom of 6.8 eV hits bare Pt(111), at 45° from the normal, as an ion from a plasma would", "aimed_at": "point 3 of an evenly scattered sequence, travelling at 234° from the x axis", "series": "Other records change one of the energy, the projectile, the angle, the aim and the surface.", "method": "Born–Oppenheimer dynamics on r²SCAN forces from plane-wave PAW DFT in VASP, at a cutoff of 400 eV, with the PAW files Pt and Xe_GW, the Γ point, Gaussian smearing of 0.2 eV and no dipole correction. Our script moved the atoms by velocity Verlet, with a varying time step. The slab was relaxed in r²SCAN, to forces of 0.02 eV/Å, and starts at rest, with no thermal or zero-point motion. The Xe arrives as a neutral atom with 6.8 eV far from the surface, and stands for an ion that has been neutralised on its way in. The atoms at the slab's back are on weak springs, with friction and a mass of at least 16 daltons, so that they take up the shock as a deep solid would. Atoms over 5.5 Å to the side of the first contact have a weaker friction, which takes up what would have spread sideways, unless the projectile has touched them or they're off their sites. Spin-polarised states are tried as atoms come loose, but only for H and for those with two or more unpaired electrons when free, and not always for fast ones, which can be taken out from 1 Å beyond a bond's length. If a trial's state is lower, and the atom or group that gains the moment is loose, that gets the difference back as motion, having been pulled back by too high a state. Otherwise the difference is lost. Whatever comes clear of the slab is taken out of the cell, and its energy is corrected for the rest of its way by calculating it and the slab apart. The run ends 60 fs after the last atom had 1 eV or was on its way out, or at a limit of time or steps. It goes on for up to 510 fs after the hardest collision while a halogen, or a projectile heavier than He, is driven in and most of the energy is potential, since it may then rebound. If a bond has changed, an atom other than H is over 2 Å from its place, or the slab has gained or lost an atom, it's then relaxed with its back held, which is a sudden quench.", "surface": "The slab was cut from the bulk crystal, with 5 atomic layers. The lowest 2 are held at the bulk's places. For this impact it was repeated sideways, to 2.33 times the area. The cell is Pt₁₄₀, over 187 Å², and 9.0 Å thick. Here only 28 atoms count as its back, and the rest are free.", "known_errors": "This is one trajectory, and no yield or mean. The first collision changes smoothly with the aim and the energy, but what leaves and what damage stays can change wholly with a shift of a few tenths of an Å, as a real surface's vibrations would bring. The surface is undamaged, where one under a plasma is soon disordered. The electrons stay in their ground state, so an ion's neutralisation energy and any heating of the electrons are left out. The usual cells' sizes and frictions were tested with the learned potential NEP89 and a ZBL repulsion, on 780 impacts of Ar at 25 to 75 eV on 13 surfaces, against cells of about 800 to 1,500 atoms, which for the amorphous ones were wider but no deeper. The projectile's fate was the same in 97%, and the energy that it kept differed by a mean 0.4% of the impact's. Where either cell lost an atom off its top, both lost as many in about 70%. The counts of broken bonds differed by 28% of their mean. In r²SCAN this method passed our check against measured scattering and trapping of noble gases on Pt and W, which doesn't test damage or sputtering. For Xe of 4 to 14 eV on Pt(111), the 89 of 96 trajectories that left at the measured angles lost a mean 47% of their energy, against 53% measured at 800 K (Rettner, Barker and Bethune, Phys. Rev. Lett. 67, 2183 (1991), read off a later replot). Their mean error was 11% of the loss, and 34% of its larger changes, of which 94% had the right sign. That met the mark that we had set beforehand. Of He atoms of 8, 15 and 25 eV on W(100), in a narrower cell of 64 atoms with the c(2×2) reconstruction, 0 of 32, 4 of 32, 9 of 32 weren't reflected, which a thin slab and a short run overstate, against 1%, 6%, 20% measured (van Gorkum and Kornelsen, Radiat. Eff. 52, 25 (1980)). That met the mark that we had set beforehand.", "depths": "Depths count down from the host's top, which is the highest atom of its own elements in the slab at rest, outside any loose molecule, and are negative above that. Bonds are judged by distance.", "first_atoms_near_the_line_of_flight_in_r²SCAN": [{"atom": "Pt", "depth_Å": 0.0, "off_the_line_by_Å": 1.08, "bonded_to": "9 Pt", "its_shortest_bond_Å": 2.77, "Bader_charge_e": -0.05}, {"atom": "Pt", "depth_Å": 0.0, "off_the_line_by_Å": 1.87, "bonded_to": "9 Pt", "its_shortest_bond_Å": 2.77, "Bader_charge_e": -0.05}, {"atom": "Pt", "depth_Å": 0.0, "off_the_line_by_Å": 1.25, "bonded_to": "9 Pt", "its_shortest_bond_Å": 2.77, "Bader_charge_e": -0.05}, {"atom": "Pt", "depth_Å": 2.33, "off_the_line_by_Å": 1.53, "bonded_to": "12 Pt", "its_shortest_bond_Å": 2.77, "Bader_charge_e": 0.04}], "outcome_in_r²SCAN": "The Xe is reflected, and keeps 3.87 eV (56.9% of its energy). Nothing else leaves within 393 fs. No bond is left broken or new.", "the_trajectory_in_r²SCAN": {"fs": 393, "steps": 79, "the_projectile's_greatest_depth_Å": -1.79, "its_closest_approaches_Å": {"Pt": 2.23}, "what_came_clear": [{"what": "Xe", "through": "the top", "clear_after_fs": 333, "kinetic_energy_far_away_eV": 3.87, "degrees_from_the_normal": 53, "turned_by_degrees": 83, "cost_of_the_rest_of_its_way_when_taken_out_eV": 0.04}], "greatest_kinetic_energy_of_one_of_the_slab's_atoms_eV": {"Pt": {"in_the_trajectory": 1.18, "from_a_head-on_collision_of_two_free_atoms": 6.54}}, "where_the_energy_is_at_the_end_eV": {"the_motion_of_all_that_left": 3.87, "the_motion_of_all_that_stayed": 1.36, "potential_energy": 0.91, "taken_up_by_friction": 0.67, "lost_by_the_total's_error": -0.01}, "some_steps": {"columns": ["fs", "the projectile's depth, Å", "its kinetic energy, eV", "its nearest atom, Å", "the slab's kinetic energy, eV", "the potential energy, eV"], "rows": [[1.3, -4.24, 6.87, "Pt 4.46", 0.0, -0.07], [24.0, -3.72, 6.91, "Pt 3.86", 0.0, -0.11], [44.4, -3.26, 6.92, "Pt 3.35", 0.0, -0.11], [64.8, -2.8, 6.78, "Pt 2.89", 0.0, 0.02], [85.7, -2.35, 6.14, "Pt 2.55", 0.02, 0.65], [108.3, -1.96, 4.75, "Pt 2.44", 0.21, 1.85], [129.6, -1.79, 3.04, "Pt 2.23", 0.92, 2.86], [135.6, -1.79, 2.85, "Pt 2.25", 1.24, 2.72], [193.4, -2.41, 3.88, "Pt 3.11", 1.14, 1.78], [247.1, -3.23, 4.02, "Pt 3.48", 0.74, 1.92], [273.9, -3.63, 3.99, "Pt 3.80", 0.87, 1.7], [327.8, -4.43, 3.92, "Pt 4.70", 1.38, 1.13], [369.2, null, null, null, 1.46, 0.92]]}}, "the_hardest_collision": {"about": "The step with the greatest force on the projectile, before anything had left. Its potential energy counts from the slab at rest and the projectile far away, and is a single point in each method on r²SCAN's structures. ", "fs": 129.6, "depth_Å": -1.79, "nearest_atom": "Pt", "distance_Å": 2.23, "r²SCAN_force_eV_per_Å": 9.3, "the_projectile's_kinetic_energy_eV": 3.04, "potential_energy_eV": {"r²SCAN": 2.86, "r²SCAN+rVV10": 2.52, "PBEsol": 2.23, "RPBE": 3.74}, "the_methods'_spread": "1.51 eV, which is 22% of the impact's energy", "potential_energy_in_tests_eV": {"r²SCAN with a cutoff of 600 eV": 2.86}}, "starting_structure": {"about": "36 atoms at and beneath the first contact, relaxed in r²SCAN. All places are in Cartesian Å, with x and y from the aim, and z from the host's top. The line of flight crosses x = y = 0 at z = 2.00.", "cell": [[14.422, 2.776, 0.0], [-9.615, 11.102, 0.0], [0.0, 0.0, 23.0]], "atoms": ["Pt 2.43 2.64 0.00", "Pt 0.03 -1.53 0.00", "Pt -2.37 -0.14 0.00", "Pt -2.37 2.64 0.00", "Pt 4.84 1.25 0.00", "Pt 2.44 -2.91 0.00", "Pt 2.44 5.41 0.00", "Pt 4.84 4.03 0.00", "Pt 0.03 -4.30 0.00", "Pt -4.78 1.25 0.00", "Pt 0.03 1.25 0.00", "Pt 2.44 -0.14 0.00", "Pt 0.03 4.03 0.00", "Pt 4.84 -1.52 0.00", "Pt -2.37 -2.91 0.00", "Pt -2.37 5.41 0.00", "Pt 1.64 1.25 -2.33", "Pt -0.77 -0.13 -2.33", "Pt -0.77 2.64 -2.33", "Pt 1.63 -1.52 -2.33", "Pt 1.64 4.03 -2.33", "Pt 4.04 -0.13 -2.33", "Pt 4.04 2.64 -2.33", "Pt -3.17 1.25 -2.33", "Pt -0.77 -2.91 -2.33", "Pt -3.17 -1.52 -2.33", "Pt -0.77 5.42 -2.33", "Pt -3.17 4.03 -2.33", "Pt 4.04 -2.91 -2.33", "Pt 1.64 -4.30 -2.33", "Pt 0.83 -0.13 -4.62", "Pt 0.83 2.64 -4.62", "Pt -1.57 1.26 -4.62", "Pt 3.24 1.26 -4.62", "Pt -1.57 -1.52 -4.62", "Pt 3.24 -1.52 -4.62"]}, "run_times": ["r²SCAN relaxation in VASP (140 atoms): 4,048 s on 32 vCPUs (AMD EPYC).", "single points of a free atom or molecule in VASP, in several spin states (r²SCAN), 2 runs (1 atoms): 43 to 139 s each on 16 vCPUs (AMD EPYC).", "a leg of a r²SCAN trajectory in VASP (141 atoms): 10,341 s on 32 vCPUs (AMD EPYC).", "single points in VASP (r²SCAN, r²SCAN+rVV10, PBEsol, RPBE), 2 runs (140 to 141 atoms): 1,083 to 1,139 s each on 32 vCPUs (AMD EPYC, Intel Xeon).", "single points of a free atom or molecule in VASP, in several spin states (r²SCAN, r²SCAN+rVV10, PBEsol, RPBE) (1 atoms): 111 s on 16 vCPUs (AMD EPYC).", "r²SCAN single point in VASP, with Bader's charges by critic2 (140 atoms): 1,088 s on 32 vCPUs (Intel Xeon).", "single point in VASP (r²SCAN), 2 runs (140 to 141 atoms): 1,710 to 1,935 s each on 32 vCPUs (AMD EPYC)."]}